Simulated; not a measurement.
{"formula": "Mg6Zn2Sn", "space_group": "Immm", "property": "optical response and colour of a metal", "method": {"name": "r²SCAN", "program": "dft", "known_error": "In our tests on 21 metals, its reflectance near 633 nm missed the measured one by 4 percentage points in the median, but by 19 to 28 in copper, TiN and AuAl₂, and in an earlier test by 38 in VN."}, "notes": ["The spectrum is that of independent particles, without local fields or spin–orbit coupling. The free electrons' damping isn't calculated, but taken as 0.1 eV. The transitions between bands are smeared by 0.1 eV, and their lifetimes, which would smooth peaks and dips, are left out.", "A reflectance is a flat surface's at normal incidence, and the colour is that of its mirror reflection in daylight. They and ε are means over polarisations. The film is free-standing and has that mean ε, and the sunlight is AM1.5G. The sphere is far smaller than the wavelength, and a value for a range is a mean over photon energy.", "The lowest plasmon is taken as the first energy at which ε₁ rises through zero with an ε₂ under 2, or under 5 if that zero is sharp. The strongest peak of energy loss can lie far higher. Over 8 eV ε₁ often grazes zero, so the plasmon can be many eV wide, and another zero could have counted. Its energy hasn't been tested against measurement."], "structure": {"cell": {"a": 8.603, "b": 8.934, "c": 9.812}, "sites": [["Mg", "8l", 0, 0.2062, 0.1743], ["Mg", "8m", 0.2918, 0, 0.2512], ["Mg", "8n", 0.3097, 0.2826, 0], ["Zn", "4e", 0.1512, 0, 0], ["Zn", "4i", 0, 0, 0.3754], ["Sn", "2b", 0, 0.5, 0.5], ["Sn", "2d", 0.5, 0, 0.5]], "relaxed_in": "r²SCAN", "starting_structure": "a calculated one from the Alexandria database"}, "values": {"unscreened_plasma_energy_of_free_electrons_eV": 5.34, "least_unscreened_plasma_energy_over_polarisations_eV": 4.65, "polarisation_of_plasmon_and_onset": "along c", "lowest_plasmon_eV": 11.82, "interband_onset_eV": null, "reflectance_percent": {"450 nm": 80, "550 nm": 79, "633 nm": 78, "650 nm": 78}, "permittivity_at_633_nm": {"ε1": -24, "ε2": 22}, "interband_ε2": {"0.5 eV": 146, "0.75 eV": 71, "1 eV": 56, "1.25 eV": 43, "1.5 eV": 36, "2 eV": 21, "3 eV": 7.6, "5 eV": 1.6}, "plasmonic_quality_−ε1/ε2_at_633_nm": 1.1, "colour_CIELAB": {"L*": 91, "a*": 0, "b*": -1, "C*": 1}, "sunlight_absorbed_by_an_opaque_piece_percent": 20, "daylight_through_a_10_nm_film_percent": 16, "width_of_hyperbolic_range_eV": 0.0, "absorption_of_a_small_sphere_in_water_um2_per_um3": {"400 to 700 nm": 8.2, "700 to 1350 nm": 2.3}, "mean_interband_ε2_from_800_to_2500_nm": 63}, "ground_state": {"method": "r²SCAN", "program": "dft", "energy_above_hull_meV_per_atom": 73, "magnetic_order": "none"}, "notes_on_the_results": {"notes": ["The free electrons' plasma energy is 5.34 eV (5.5 along a, 4.6 along b and 5.8 along c). The plasmon is given for light polarised along c, where the crystal conducts best. With the transitions between bands, the lowest plasmon lies at 11.82 eV, where that polarisation's ε₁ rises through zero and ε₂, with the free electrons' part, is 0.20.", "For light polarised along c, the ε₂ of the transitions between bands is already over 1 at 0.3 eV, the lowest energy that is looked at, so no onset is given. A clear window, in which it stays under 1 just above the plasmon, is looked for only where the plasmon lies under 5 eV.", "At 633 nm, by axis, ε is −30 + 20i along a, −17 + 25i along b and −26 + 21i along c. Depending on the polarisation, it reflects 83% along a, 72% along b and 80% along c, a contrast of 11 points.", "The absorption of a small sphere of it in water has no strong, clear peak between 0.5 and 5 eV, but rises to 168 μm² per μm³ by 5 eV. The sphere's plasmon needs ε₁ near −3.5 and a small ε₂."]}, "run_times": {"this_property": ["r²SCAN single point with independent-particle optics (18 atoms, 192 k-points, 48-point k-mesh for the optics, 207 bands, k·p interpolation between the k-points): 54 s on 16 vCPUs (Intel Xeon)."]}}